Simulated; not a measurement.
{"formula": "CuGaS2", "space_group": "I-42d", "property": "the thermal expansion, the Grüneisen parameter, and the volume and bulk modulus when warm", "method": {"name": "quasi-harmonic phonons, starting from the crystal as relaxed in r²SCAN", "program": "The DFT code; the learned potential PET-OMAD; the learned potential PET-MAD; the learned potential PET-OMat", "settings": {"functional": "PBEsol", "axes": false}, "run_in": "PBEsol", "by_quantity": ["bulk modulus: PBEsol, Reuss's bound at 300 K, on the crystal relaxed again in that", "Grüneisen parameter: PBEsol, quasi-harmonic to first order, at 300 K, on the crystal relaxed again in that", "heat capacity: PBEsol, quasi-harmonic to first order, at constant pressure, with the electrons' part, if any, at 300 K, on the crystal relaxed again in that", "linear thermal expansion: PBEsol, quasi-harmonic to first order, at 300 K, on the crystal relaxed again in that; a mean over directions", "mean linear thermal expansion: PBEsol, quasi-harmonic to first order, on the crystal relaxed again in that; a mean over directions"], "in_general": "Phonons at a few wavevectors are calculated with the crystal pulled and pushed, after relaxing it in the chosen functional. Grüneisen's relation gives the expansion, at the volume of 0 K. Further anharmonicity and magnetic disorder are left out. For 50 simple crystals at 300 K, PBEsol and r²SCAN were typically 5–10% off measurement, and one time in ten a quarter off (Adachi, 2009; Corruccini and Gniewek, 1961; others). The DFT code gives the forces and stresses. Our own scripts take the compliance and the phonons by finite differences, and sum over the modes. Learned potentials, on structures that they relaxed, usually guide the choice of wavevectors and swelling.", "caveats": ["Learned potentials only chose its wavevectors and screened its stability.", "This first-order formula was chosen here over the full quasi-harmonic one because it matched measured expansions better, and this crystal may have been among those compared."]}, "caution": "Some of these results are doubtful; see the notes after them.", "structure": {"cell": {"a": 5.319, "c": 10.513}, "sites": [["Cu", "4a", 0, 0, 0], ["Ga", "4b", 0, 0, 0.5], ["S", "8d", 0.2501, 0.25, 0.125]], "relaxed_in": "r²SCAN", "starting_structure": "a measured one from the Crystallography Open Database"}, "values": {"mean_linear_thermal_expansion_at_300_K_by_PBEsol_in_10⁻⁶/K": 8.2, "mean_linear_thermal_expansion_from_300_to_1000_K_by_PBEsol_in_10⁻⁶/K": 9.2, "mean_Grüneisen_parameter_at_300_K_by_PBEsol": 1.05, "thermal_pressure_coefficient_at_300_K_by_PBEsol_in_MPa/K": 2.12, "Reuss_bulk_modulus_at_300_K_by_PBEsol_in_GPa": "84.5 (and 88.1 at 0 K without vibrations)", "heat_capacity_at_constant_pressure_at_300_K_by_PBEsol_in_J/(K·mol_of_atoms)": 22.6, "volume_at_300_K_with_vibrations_by_PBEsol_in_Å³_per_atom": "18.45 (and 18.27 without them)", "mean_linear_thermal_expansion_at_300_K_in_the_full_quasi-harmonic_approximation_by_PBEsol_in_10⁻⁶/K": 8.5, "share_of_the_positive_part_of_the_expansion_at_300_K_that_modes_with_a_negative_Grüneisen_parameter_cancel_by_PBEsol_in_%": 7}, "notes_on_the_results": {"notes": ["Thermal expansion, quasi-harmonic to first order, in the DFT code with PBEsol, after relaxing the crystal again in that method, to 18.27 Å³ per atom. The phonons are frozen waves at 3 special wavevectors, in supercells of up to 32 atoms, with the crystal pulled and pushed by up to 0.8%. As a check, a set that samples the zone more coarsely (2 special wavevectors, in supercells of up to 16 atoms) gives a mean coefficient of 8.1 × 10⁻⁶/K and a mean Grüneisen parameter of 1.03. Both sets were chosen by the learned potentials PET-OMAD and PET-MAD, which give 8.3 and 8.2 × 10⁻⁶/K for the mean coefficient, on structures that the potentials relaxed and DFT didn't.", "At 300 K the mean linear coefficient is 8.2 × 10⁻⁶/K. The mean coefficient is 3.0 at 100 K, 6.8 at 200 K, 8.8 at 400 K, 9.1 at 500 K, 9.3 at 700 K, 9.5 at 1000 K and 9.5 at 1300 K, and averages 9.2 from 300 to 1000 K. The modes and the stiffness are kept as at 0 K, so a real crystal's coefficient usually rises further when hot.", "At 300 K the coefficient is the mean Grüneisen parameter, 1.05, times the heat capacity, 2.02 J/(K cm³), over three times the bulk modulus, 86.0 GPa by Reuss's bound, all at the volume that zero-point motion gives at 0 K. The first two multiply to the thermal pressure coefficient, by which the pressure rises at fixed volume: 2.12 MPa/K. The full quasi-harmonic approximation, which lets the crystal soften as it swells and here, as a simplification, takes each frequency as a straight line in the strain, gives 8.5 × 10⁻⁶/K, and in insulators tends to overshoot.", "The lowest third of the modes, at 87 cm⁻¹ on average and with 47% of their kinetic energy on Cu, have a Grüneisen parameter of −0.03, and add −0.1 × 10⁻⁶/K to the mean coefficient. For the middle third (224 cm⁻¹, 48% on S) those are 1.78 and 4.7, and for the highest (340 cm⁻¹, 82% on S) 1.53 and 3.6. In the coarser set of wavevectors the parameters differ from these by up to 0.07, and the frequencies by up to 2%. Modes with a negative Grüneisen parameter cancel 7% of what the rest adds. In the coarser set that share is 7%.", "Zero-point motion changes the static crystal's volume by +0.59%, and warming to 300 K by a further +0.41%, which makes 18.45 Å³ per atom. That takes the bulk modulus from the static crystal's 88.1 GPa to 84.5. The heat capacity at 300 K is 22.4 J/(K·mol of atoms) at constant volume, and 22.6 at constant pressure.", "The calculated modes' frequencies follow, in cm⁻¹ at the volume of 0 K, with each one's Grüneisen parameter under an even pressure in brackets. At q = (0, 0, 1/2), which stands for 25.0% of the zone: 2 × 49 (−0.07), 77 (1.55), 2 × 82 (−0.60), 102 (0.01), 104 (0.43), 2 × 107 (−0.22), 2 × 178 (1.96), 184 (1.28), 2 × 278 (2.23), 279 (2.07), 300 (1.81), 318 (1.54), 2 × 329 (1.57), 332 (1.48), 2 × 343 (1.58), 355 (1.48), 372 (1.35). At q = (1/2, 0, 0), which stands for 50.0% of the zone: 74 (−0.33), 76 (−0.23), 77 (−0.34), 81 (−0.38), 100 (0.32), 105 (0.85), 112 (0.43), 114 (0.52), 138 (1.66), 162 (1.48), 172 (1.39), 180 (1.45), 271 (2.31), 284 (2.10), 287 (2.11), 290 (1.88), 301 (1.75), 316 (1.53), 335 (1.50), 338 (1.61), 354 (1.36), 355 (1.56), 359 (1.49), 359 (1.46). At q = (1/2, 1/2, 1/2), which stands for 25.0% of the zone: 2 × 72 (−0.70), 2 × 76 (−0.56), 2 × 87 (0.15), 2 × 97 (0.00), 2 × 161 (1.77), 2 × 180 (1.31), 2 × 273 (2.27), 2 × 289 (1.93), 2 × 321 (1.65), 2 × 335 (1.56), 2 × 345 (1.48), 2 × 356 (1.49). Here q is in the reciprocal axes of the conventional cell.", "In DFT the crystal is stable at the wavevectors that were calculated, near the volume that zero-point motion gives it, and hasn't been tested elsewhere. It is stable throughout the zone in the learned potentials PET-OMAD, PET-MAD and PET-OMat, on structures that the potentials relaxed and DFT didn't. Left out are defects, melting and other changes of phase, and any anharmonicity beyond the modes' shift with strain."]}, "run_times": {"this_calculation": ["PBEsol single point, 13 runs (8 atoms): from 2 s (75 k-points) to 25 s (392 k-points) on 4 vCPUs, summing to 3.3 min.", "PBEsol single point, 60 runs: from 12 s (16 atoms, 180 k-points) to 2.6 min (32 atoms, 120 k-points) on 16 vCPUs, summing to 56 min.", "PBEsol relaxation (8 atoms, 147 k-points, 6 steps): 64 s on 4 vCPUs (Intel Xeon).", "The learned potential PET-OMAD, relaxation, and quasi-harmonic phonons in supercells (8-atom unit cell): 36 s on 4 vCPUs (Intel Xeon).", "The learned potential PET-MAD, relaxation, and quasi-harmonic phonons in supercells (8-atom unit cell): 56 s on 4 vCPUs (Intel Xeon).", "The learned potential PET-OMat, relaxation, and quasi-harmonic phonons in supercells (8-atom unit cell): 41 s on 4 vCPUs (Intel Xeon).", "Together these used 15 vCPU-hours."]}}